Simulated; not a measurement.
{"material": "amorphous Ta₀.₇Sm₀.₃O₂.₂ on 4H-SiC", "family": "amorphous insulators on GaN and silicon carbide", "design": {"channel": "4H-SiC", "host": "Ta", "guest": "Sm", "share": 0.3, "nitrogen": 0}, "what": "one periodic stack of amorphous Ta₀.₇Sm₀.₃O₂.₂ and 4H-SiC(0001), with two interfaces", "formula": "Sm9Ta21C120H24O78Si120", "method": "Quenched from the melt with the learned potential PET-MAD, and partly relaxed in r²SCAN (our DFT code) with the channel's inner planes held. The barriers use this stack's line-up, HSE06 edges for the channel, and dielectric-dependent PBE0 edges for the vibrating glass. The channel is two mirrored halves, whose backs are capped with hydrogen and face each other across a gap.", "check_against_measurements": {"summary": "Barriers for holes were compared with 18 photoemission values from three groups, mostly of simple oxides on GaN. A change of insulator within one group's values was 0.63 eV off, against 1.03 eV for predicting no change, but among the metal oxides alone it was hardly better than predicting no change. Barriers for electrons failed the same check (1.6 eV off, no better than no change), and oxynitrides, the interface's own dipole and the other properties are unchecked.", "properties": {"barrier for holes": {"bar": "missed, with an error in a change of 0.63 eV, where 0.5 was allowed and predicting no change gives 1.03", "least_change_taken_as_resolved": "0.65 eV"}}, "failed": {"barrier for electrons": "an error in a change of 1.63 eV, against a bar of 0.50 and 1.60 for predicting no change"}}, "known_limit": "Against 12 measured cases on GaN and SiC, ten of this method's conduction edges were within about 0.8 eV, as often high as low. MgO's was about 3 eV too low, and that of an oxide of Al and Ti 1.5 eV too high. So a change in the barrier for electrons between insulators was no better than predicting none. Where our DFT code holds a lanthanide's 4f shell in the core, it uses pslibrary's PAW files with an added f projector. That projector was set by agreement with VASP, so a repeat in VASP isn't wholly independent.", "caveats": ["The learned potential treated Sm as Y. DFT has Sm with its 4f shell in the core, so the edges leave out any 4f levels.", "By our own rule, a cell is partly crystallised if its cations' strongest Bragg peak is over half a perfect crystal's. Glassy ones have 0.15 to 0.4 of it, and some lie between.", "The hybrid's gaps of these glasses can miss those of real films by about 2 eV either way. Silica's is 9.9 eV against a measured 8.9 (Afanas'ev and Stesmans, 2000), and MgO's barriers on GaN are 2.3 eV for holes and 0.1 for electrons, against a measured 1.2 and 2.8 (Supardan and colleagues, 2019)."], "quench_ps": 13.8, "partly_crystallised": false, "strongest_bragg_peak_of_the_cations": 0.283, "barriers_ev": {"electrons": 0.362, "holes": 2.217}, "r2scan_gap_at_one_k_point_ev": 2.261, "largest_force_left_ev_angstrom": 0.07, "structure_from_learned_potential": {"lattice_angstrom": [[9.228, 5.328, 0.0], [-9.228, 5.328, 0.0], [0.0, 0.0, 46.1]], "sites_fractional": [["Si", 0.998, 0.5007, 0.5951], ["Si", 0.1703, 0.8357, 0.5942], ["Si", 0.0054, 1.0, 0.5962], ["Si", 0.1614, 0.3281, 0.5956], ["Si", 0.3336, 0.6652, 0.596], ["Si", 0.3337, 0.1677, 0.5933], ["Si", 0.5056, 0.5045, 0.5953], ["Si", 0.6704, 0.8341, 0.5948], ["Si", 0.5008, 0.9993, 0.5926], ["Si", 0.6671, 0.3314, 0.5938], ["Si", 0.8329, 0.6643, 0.5948], ["Si", 0.8301, 0.1678, 0.5961], ["C", 0.1668, 0.6664, 0.5817], ["C", 0.3346, 0.0011, 0.5798], ["C", 0.1662, 0.1657, 0.5805], ["C", 0.3332, 0.4969, 0.582], ["C", 0.5016, 0.8315, 0.5812], ["C", 0.5021, 0.3354, 0.5814], ["C", 0.6697, 0.6683, 0.5807], ["C", 0.8373, 0.0028, 0.5824], ["C", 0.6672, 0.167, 0.58], ["C", 0.8322, 0.4994, 0.5806], ["C", 0.9999, 0.8316, 0.5817], ["C", 0.9978, 0.3336, 0.5818], ["Si", 0.1666, 0.6663, 0.5404], ["Si", 0.3333, 0.0001, 0.5394], ["Si", 0.1662, 0.1665, 0.54], ["Si", 0.3332, 0.4992, 0.5407], ["Si", 0.5002, 0.8324, 0.5401], ["Si", 0.5002, 0.3339, 0.5401], ["Si", 0.6671, 0.667, 0.5399], ["Si", 0.8343, 0.0009, 0.5407], ["Si", 0.6672, 0.167, 0.5396], ["Si", 0.8332, 0.5, 0.5398], ["Si", 0.9996, 0.833, 0.5403], ["Si", 0.9996, 0.3333, 0.5405], ["C", 0.1667, 0.5, 0.5263], ["C", 0.3333, 0.8333, 0.5263], ["C", 0.1667, 1.0, 0.5263], ["C", 0.3333, 0.3333, 0.5263], ["C", 0.5, 0.6667, 0.5263], ["C", 0.5, 0.1667, 0.5263], ["C", 0.6667, 0.5, 0.5263], ["C", 0.8333, 0.8333, 0.5263], ["C", 0.6667, 1.0, 0.5263], ["C", 0.8333, 0.3333, 0.5263], ["C", 0.0, 0.6667, 0.5263], ["C", 0.0, 0.1667, 0.5263], ["Si", 0.1667, 0.5, 0.4852], ["Si", 0.3333, 0.8333, 0.4852], ["Si", 0.1667, 1.0, 0.4852], ["Si", 0.3333, 0.3333, 0.4852], ["Si", 0.5, 0.6667, 0.4852], ["Si", 0.5, 0.1667, 0.4852], ["Si", 0.6667, 0.5, 0.4852], ["Si", 0.8333, 0.8333, 0.4852], ["Si", 0.6667, 1.0, 0.4852], ["Si", 0.8333, 0.3333, 0.4852], ["Si", 0.0, 0.6667, 0.4852], ["Si", 0.0, 0.1667, 0.4852], ["C", 0.1667, 0.6667, 0.4715], ["C", 0.3333, 0.0, 0.4715], ["C", 0.1667, 0.1667, 0.4715], ["C", 0.3333, 0.5, 0.4715], ["C", 0.5, 0.8333, 0.4715], ["C", 0.5, 0.3333, 0.4715], ["C", 0.6667, 0.6667, 0.4715], ["C", 0.8333, 0.0, 0.4715], ["C", 0.6667, 0.1667, 0.4715], ["C", 0.8333, 0.5, 0.4715], ["C", 0.0, 0.8333, 0.4715], ["C", 0.0, 0.3333, 0.4715], ["Si", 0.1667, 0.6667, 0.4306], ["Si", 0.3333, 0.0, 0.4306], ["Si", 0.1667, 0.1667, 0.4306], ["Si", 0.3333, 0.5, 0.4306], ["Si", 0.5, 0.8333, 0.4306], ["Si", 0.5, 0.3333, 0.4306], ["Si", 0.6667, 0.6667, 0.4306], ["Si", 0.8333, 0.0, 0.4306], ["Si", 0.6667, 0.1667, 0.4306], ["Si", 0.8333, 0.5, 0.4306], ["Si", 0.0, 0.8333, 0.4306], ["Si", 0.0, 0.3333, 0.4306], ["C", 1.0, 0.5, 0.4171], ["C", 0.1667, 0.8333, 0.4171], ["C", 0.0, 0.0, 0.4171], ["C", 0.1667, 0.3333, 0.4171], ["C", 0.3333, 0.6667, 0.4171], ["C", 0.3333, 0.1667, 0.4171], ["C", 0.5, 0.5, 0.4171], ["C", 0.6667, 0.8333, 0.4171], ["C", 0.5, 1.0, 0.4171], ["C", 0.6667, 0.3333, 0.4171], ["C", 0.8333, 0.6667, 0.4171], ["C", 0.8333, 0.1667, 0.4171], ["Si", 1.0, 0.5, 0.376], ["Si", 0.1667, 0.8333, 0.376], ["Si", 0.0, 0.0, 0.376], ["Si", 0.1667, 0.3333, 0.376], ["Si", 0.3333, 0.6667, 0.376], ["Si", 0.3333, 0.1667, 0.376], ["Si", 0.5, 0.5, 0.376], ["Si", 0.6667, 0.8333, 0.376], ["Si", 0.5, 1.0, 0.376], ["Si", 0.6667, 0.3333, 0.376], ["Si", 0.8333, 0.6667, 0.376], ["Si", 0.8333, 0.1667, 0.376], ["C", 0.1667, 0.6667, 0.3623], ["C", 0.3333, 0.0, 0.3623], ["C", 0.1667, 0.1667, 0.3623], ["C", 0.3333, 0.5, 0.3623], ["C", 0.5, 0.8333, 0.3623], ["C", 0.5, 0.3333, 0.3623], ["C", 0.6667, 0.6667, 0.3623], ["C", 0.8333, 0.0, 0.3623], ["C", 0.6667, 0.1667, 0.3623], ["C", 0.8333, 0.5, 0.3623], ["C", 0.0, 0.8333, 0.3623], ["C", 0.0, 0.3333, 0.3623], ["H", 0.1667, 0.6667, 0.3391], ["H", 0.3333, 0.0, 0.3391], ["H", 0.1667, 0.1667, 0.3391], ["H", 0.3333, 0.5, 0.3391], ["H", 0.5, 0.8333, 0.3391], ["H", 0.5, 0.3333, 0.3391], ["H", 0.6667, 0.6667, 0.3391], ["H", 0.8333, 0.0, 0.3391], ["H", 0.6667, 0.1667, 0.3391], ["H", 0.8333, 0.5, 0.3391], ["H", 0.0, 0.8333, 0.3391], ["H", 0.0, 0.3333, 0.3391], ["Si", 0.9956, 0.5072, 0.9989], ["Si", 0.1669, 0.839, 0.9996], ["Si", 0.0008, 0.01, 0.0002], ["Si", 0.1681, 0.3403, 0.0013], ["Si", 0.3324, 0.6707, 0.0013], ["Si", 0.3297, 0.1706, 0.9998], ["Si", 0.4978, 0.5057, 0.0007], ["Si", 0.6677, 0.8394, 0.0004], ["Si", 0.4964, 0.0062, 0.9993], ["Si", 0.6689, 0.3406, 0.9992], ["Si", 0.8308, 0.6701, 0.0001], ["Si", 0.831, 0.1698, 0.9989], ["C", 0.165, 0.6713, 0.0131], ["C", 0.3318, 0.0051, 0.0137], ["C", 0.1669, 0.1728, 0.0144], ["C", 0.3325, 0.5048, 0.015], ["C", 0.5, 0.8399, 0.0129], ["C", 0.4989, 0.337, 0.0124], ["C", 0.6656, 0.6714, 0.0137], ["C", 0.8333, 0.0047, 0.0137], ["C", 0.6644, 0.1706, 0.013], ["C", 0.8315, 0.5049, 0.0143], ["C", 0.9993, 0.8392, 0.0123], ["C", 0.9989, 0.339, 0.0123], ["Si", 0.1659, 0.6672, 0.0543], ["Si", 0.3334, 0.0011, 0.0545], ["Si", 0.1668, 0.1676, 0.055], ["Si", 0.3331, 0.5005, 0.0552], ["Si", 0.5002, 0.8349, 0.0544], ["Si", 0.4999, 0.3337, 0.0541], ["Si", 0.6666, 0.6673, 0.0547], ["Si", 0.8334, 0.0008, 0.0546], ["Si", 0.6661, 0.1673, 0.0541], ["Si", 0.8329, 0.5005, 0.0547], ["Si", 0.9999, 0.8343, 0.0541], ["Si", 0.9995, 0.3344, 0.054], ["C", 0.1667, 0.5, 0.0682], ["C", 0.3333, 0.8333, 0.0682], ["C", 0.1667, 1.0, 0.0682], ["C", 0.3333, 0.3333, 0.0682], ["C", 0.5, 0.6667, 0.0682], ["C", 0.5, 0.1667, 0.0682], ["C", 0.6667, 0.5, 0.0682], ["C", 0.8333, 0.8333, 0.0682], ["C", 0.6667, 1.0, 0.0682], ["C", 0.8333, 0.3333, 0.0682], ["C", 0.0, 0.6667, 0.0682], ["C", 0.0, 0.1667, 0.0682], ["Si", 0.1667, 0.5, 0.1092], ["Si", 0.3333, 0.8333, 0.1092], ["Si", 0.1667, 1.0, 0.1092], ["Si", 0.3333, 0.3333, 0.1092], ["Si", 0.5, 0.6667, 0.1092], ["Si", 0.5, 0.1667, 0.1092], ["Si", 0.6667, 0.5, 0.1092], ["Si", 0.8333, 0.8333, 0.1092], ["Si", 0.6667, 1.0, 0.1092], ["Si", 0.8333, 0.3333, 0.1092], ["Si", 0.0, 0.6667, 0.1092], ["Si", 0.0, 0.1667, 0.1092], ["C", 0.1667, 0.6667, 0.1229], ["C", 0.3333, 0.0, 0.1229], ["C", 0.1667, 0.1667, 0.1229], ["C", 0.3333, 0.5, 0.1229], ["C", 0.5, 0.8333, 0.1229], ["C", 0.5, 0.3333, 0.1229], ["C", 0.6667, 0.6667, 0.1229], ["C", 0.8333, 0.0, 0.1229], ["C", 0.6667, 0.1667, 0.1229], ["C", 0.8333, 0.5, 0.1229], ["C", 0.0, 0.8333, 0.1229], ["C", 0.0, 0.3333, 0.1229], ["Si", 0.1667, 0.6667, 0.1639], ["Si", 0.3333, 0.0, 0.1639], ["Si", 0.1667, 0.1667, 0.1639], ["Si", 0.3333, 0.5, 0.1639], ["Si", 0.5, 0.8333, 0.1639], ["Si", 0.5, 0.3333, 0.1639], ["Si", 0.6667, 0.6667, 0.1639], ["Si", 0.8333, 0.0, 0.1639], ["Si", 0.6667, 0.1667, 0.1639], ["Si", 0.8333, 0.5, 0.1639], ["Si", 0.0, 0.8333, 0.1639], ["Si", 0.0, 0.3333, 0.1639], ["C", 1.0, 0.5, 0.1774], ["C", 0.1667, 0.8333, 0.1774], ["C", 0.0, 0.0, 0.1774], ["C", 0.1667, 0.3333, 0.1774], ["C", 0.3333, 0.6667, 0.1774], ["C", 0.3333, 0.1667, 0.1774], ["C", 0.5, 0.5, 0.1774], ["C", 0.6667, 0.8333, 0.1774], ["C", 0.5, 1.0, 0.1774], ["C", 0.6667, 0.3333, 0.1774], ["C", 0.8333, 0.6667, 0.1774], ["C", 0.8333, 0.1667, 0.1774], ["Si", 1.0, 0.5, 0.2185], ["Si", 0.1667, 0.8333, 0.2185], ["Si", 0.0, 0.0, 0.2185], ["Si", 0.1667, 0.3333, 0.2185], ["Si", 0.3333, 0.6667, 0.2185], ["Si", 0.3333, 0.1667, 0.2185], ["Si", 0.5, 0.5, 0.2185], ["Si", 0.6667, 0.8333, 0.2185], ["Si", 0.5, 1.0, 0.2185], ["Si", 0.6667, 0.3333, 0.2185], ["Si", 0.8333, 0.6667, 0.2185], ["Si", 0.8333, 0.1667, 0.2185], ["C", 0.1667, 0.6667, 0.2321], ["C", 0.3333, 0.0, 0.2321], ["C", 0.1667, 0.1667, 0.2321], ["C", 0.3333, 0.5, 0.2321], ["C", 0.5, 0.8333, 0.2321], ["C", 0.5, 0.3333, 0.2321], ["C", 0.6667, 0.6667, 0.2321], ["C", 0.8333, 0.0, 0.2321], ["C", 0.6667, 0.1667, 0.2321], ["C", 0.8333, 0.5, 0.2321], ["C", 0.0, 0.8333, 0.2321], ["C", 0.0, 0.3333, 0.2321], ["H", 0.1667, 0.6667, 0.2554], ["H", 0.3333, 0.0, 0.2554], ["H", 0.1667, 0.1667, 0.2554], ["H", 0.3333, 0.5, 0.2554], ["H", 0.5, 0.8333, 0.2554], ["H", 0.5, 0.3333, 0.2554], ["H", 0.6667, 0.6667, 0.2554], ["H", 0.8333, 0.0, 0.2554], ["H", 0.6667, 0.1667, 0.2554], ["H", 0.8333, 0.5, 0.2554], ["H", 0.0, 0.8333, 0.2554], ["H", 0.0, 0.3333, 0.2554], ["O", 0.4705, 0.1588, 0.9138], ["O", 0.8245, 0.7836, 0.789], ["Ta", 0.6044, 0.125, 0.6604], ["O", 0.661, 0.4852, 0.9141], ["Ta", 0.0651, 0.4427, 0.7084], ["O", 0.8338, 0.5583, 0.8244], ["O", 0.6833, 0.3519, 0.9637], ["O", 0.3931, 0.3756, 0.6939], ["O", 0.1038, 0.0151, 0.7364], ["O", 0.1657, 0.0341, 0.9172], ["O", 0.9665, 0.6656, 0.9098], ["Ta", 0.8921, 0.9436, 0.8149], ["O", 0.596, 0.318, 0.8641], ["O", 0.8414, 0.8645, 0.9094], ["Ta", 0.504, 0.3912, 0.8872], ["O", 0.8869, 0.6692, 0.7373], ["O", 0.8194, 0.6453, 0.6314], ["O", 0.5711, 0.5479, 0.74], ["O", 0.3882, 0.195, 0.7398], ["Ta", 0.3643, 0.5756, 0.8391], ["O", 0.0177, 0.0461, 0.9648], ["O", 0.3316, 0.6578, 0.6306], ["Sm", 0.2254, 0.6635, 0.7722], ["O", 0.095, 0.03, 0.7993], ["O", 0.725, 0.9636, 0.8095], ["O", 0.328, 0.162, 0.6287], ["Ta", 0.6976, 0.712, 0.6614], ["O", 0.182, 0.4615, 0.8664], ["O", 0.9999, 0.2523, 0.6988], ["Ta", 0.0485, 0.3465, 0.8291], ["O", 0.7012, 0.3109, 0.6827], ["Sm", 0.725, 0.3248, 0.8239], ["Ta", 0.0318, 0.3819, 0.8968], ["Sm", 0.9211, 0.0889, 0.6636], ["O", 0.5333, 0.6599, 0.6851], ["O", 0.9787, 0.5232, 0.9642], ["Ta", 0.4254, 0.5618, 0.722], ["O", 0.0543, 0.4893, 0.7461], ["Ta", 0.6771, 0.8477, 0.924], ["O", 0.7375, 0.569, 0.6814], ["Ta", 0.3545, 0.5348, 0.9391], ["O", 0.8745, 0.8518, 0.8482], ["Ta", 0.5234, 0.8917, 0.8182], ["O", 0.4143, 0.776, 0.8516], ["O", 0.9713, 0.5003, 0.6304], ["Sm", 0.3285, 0.484, 0.6541], ["O", 0.1868, 0.5436, 0.8147], ["O", 0.511, 0.0078, 0.6275], ["O", 0.4051, 0.0599, 0.6744], ["O", 0.2871, 0.8833, 0.9036], ["Ta", 0.2591, 0.2248, 0.7181], ["Sm", 0.6879, 0.4491, 0.7264], ["O", 0.0712, 0.7367, 0.7874], ["O", 0.3366, 0.6609, 0.966], ["Ta", 0.1525, 0.1811, 0.9377], ["O", 0.3784, 0.1697, 0.8107], ["O", 0.6819, 0.0369, 0.6797], ["O", 0.8241, 0.6626, 0.9646], ["O", 0.1831, 0.8555, 0.9642], ["O", 0.6745, 0.8447, 0.9647], ["O", 0.8135, 0.1664, 0.6316], ["Ta", 0.822, 0.4804, 0.6571], ["O", 0.8206, 0.1615, 0.9643], ["O", 0.3351, 0.3559, 0.919], ["O", 0.0159, 0.1489, 0.8353], ["O", 0.3943, 0.8945, 0.7912], ["O", 0.5701, 0.0699, 0.8364], ["Ta", 0.0524, 0.8299, 0.7213], ["O", 0.5035, 0.6719, 0.9148], ["O", 0.1877, 0.3452, 0.9651], ["O", 0.5243, 0.5229, 0.6308], ["O", 0.655, 0.9934, 0.9091], ["Sm", 0.014, 0.854, 0.8848], ["O", 0.7445, 0.4377, 0.7727], ["O", 0.4797, 0.6828, 0.808], ["O", 0.3082, 0.1596, 0.9637], ["Sm", 0.2666, 0.0103, 0.7736], ["O", 0.6872, 0.8286, 0.6303], ["Sm", 0.6789, 0.1806, 0.9343], ["O", 0.1844, 0.8596, 0.6292], ["O", 0.1464, 0.3148, 0.6308], ["O", 0.4022, 0.6865, 0.7449], ["O", 0.1801, 0.5149, 0.9206], ["O", 0.1832, 0.9799, 0.852], ["Ta", 0.8701, 0.6319, 0.7871], ["O", 0.3275, 0.2307, 0.8691], ["O", 0.248, 0.3752, 0.738], ["O", 0.0316, 0.2154, 0.9107], ["Ta", 0.843, 0.5391, 0.9366], ["O", 0.9609, 0.5156, 0.6881], ["O", 0.264, 0.3634, 0.8242], ["Ta", 0.316, 0.9921, 0.9359], ["O", 0.2069, 0.8298, 0.7387], ["O", 0.4873, 0.5298, 0.8638], ["Sm", 0.4085, 0.0581, 0.8689], ["O", 0.2533, 0.5459, 0.6942], ["O", 0.9056, 0.3091, 0.8033], ["Ta", 0.2231, 0.0101, 0.6567], ["O", 0.4808, 0.0131, 0.9629], ["O", 0.024, 0.0015, 0.6316], ["O", 0.8351, 0.8644, 0.6815], ["O", 0.8675, 0.3776, 0.915], ["O", 0.9163, 0.3391, 0.8592], ["O", 0.1626, 0.1205, 0.6817], ["Ta", 0.2275, 0.1627, 0.8317], ["O", 0.0921, 0.8411, 0.6822], ["O", 0.4839, 0.5154, 0.9657], ["O", 0.6742, 0.3275, 0.6302]]}, "structure_after_r2scan": {"lattice_angstrom": [[9.228, 5.328, 0.0], [-9.228, 5.328, 0.0], [0.0, 0.0, 46.1]], "sites_fractional": [["Si", 0.9981, 0.4986, 0.5942], ["Si", 0.1702, 0.8331, 0.5933], ["Si", 0.0063, 0.9972, 0.5956], ["Si", 0.1567, 0.3227, 0.5947], ["Si", 0.3325, 0.6625, 0.5958], ["Si", 0.3334, 0.1657, 0.593], ["Si", 0.5057, 0.5018, 0.5946], ["Si", 0.6705, 0.8313, 0.5951], ["Si", 0.4989, 0.9967, 0.592], ["Si", 0.6659, 0.3291, 0.5933], ["Si", 0.8327, 0.6614, 0.5943], ["Si", 0.8271, 0.1649, 0.5958], ["C", 0.1669, 0.6645, 0.5813], ["C", 0.3338, 0.9993, 0.5793], ["C", 0.1658, 0.1631, 0.5802], ["C", 0.3316, 0.4937, 0.5822], ["C", 0.5014, 0.8292, 0.5814], ["C", 0.5013, 0.3331, 0.5811], ["C", 0.6696, 0.6665, 0.5805], ["C", 0.8371, 0.0006, 0.5828], ["C", 0.6652, 0.1643, 0.5798], ["C", 0.8317, 0.497, 0.5803], ["C", 0.9994, 0.8289, 0.5814], ["C", 0.9954, 0.3308, 0.5813], ["Si", 0.1667, 0.6661, 0.5401], ["Si", 0.3333, 1.0, 0.5392], ["Si", 0.1661, 0.1659, 0.5397], ["Si", 0.3329, 0.4984, 0.5406], ["Si", 0.5003, 0.832, 0.5402], ["Si", 0.5001, 0.3334, 0.5399], ["Si", 0.6672, 0.6668, 0.5398], ["Si", 0.8344, 0.0005, 0.5407], ["Si", 0.6669, 0.1666, 0.5394], ["Si", 0.833, 0.4995, 0.5396], ["Si", 0.9994, 0.8325, 0.5401], ["Si", 0.9988, 0.3327, 0.5402], ["C", 0.1667, 0.5, 0.5263], ["C", 0.3333, 0.8333, 0.5263], ["C", 0.1667, 1.0, 0.5263], ["C", 0.3333, 0.3333, 0.5263], ["C", 0.5, 0.6667, 0.5263], ["C", 0.5, 0.1667, 0.5263], ["C", 0.6667, 0.5, 0.5263], ["C", 0.8333, 0.8333, 0.5263], ["C", 0.6667, 1.0, 0.5263], ["C", 0.8333, 0.3333, 0.5263], ["C", 0.0, 0.6667, 0.5263], ["C", 0.0, 0.1667, 0.5263], ["Si", 0.1667, 0.5, 0.4852], ["Si", 0.3333, 0.8333, 0.4852], ["Si", 0.1667, 1.0, 0.4852], ["Si", 0.3333, 0.3333, 0.4852], ["Si", 0.5, 0.6667, 0.4852], ["Si", 0.5, 0.1667, 0.4852], ["Si", 0.6667, 0.5, 0.4852], ["Si", 0.8333, 0.8333, 0.4852], ["Si", 0.6667, 1.0, 0.4852], ["Si", 0.8333, 0.3333, 0.4852], ["Si", 0.0, 0.6667, 0.4852], ["Si", 0.0, 0.1667, 0.4852], ["C", 0.1667, 0.6667, 0.4715], ["C", 0.3333, 0.0, 0.4715], ["C", 0.1667, 0.1667, 0.4715], ["C", 0.3333, 0.5, 0.4715], ["C", 0.5, 0.8333, 0.4715], ["C", 0.5, 0.3333, 0.4715], ["C", 0.6667, 0.6667, 0.4715], ["C", 0.8333, 0.0, 0.4715], ["C", 0.6667, 0.1667, 0.4715], ["C", 0.8333, 0.5, 0.4715], ["C", 0.0, 0.8333, 0.4715], ["C", 0.0, 0.3333, 0.4715], ["Si", 0.1667, 0.6667, 0.4306], ["Si", 0.3333, 0.0, 0.4306], ["Si", 0.1667, 0.1667, 0.4306], ["Si", 0.3333, 0.5, 0.4306], ["Si", 0.5, 0.8333, 0.4306], ["Si", 0.5, 0.3333, 0.4306], ["Si", 0.6667, 0.6667, 0.4306], ["Si", 0.8333, 0.0, 0.4306], ["Si", 0.6667, 0.1667, 0.4306], ["Si", 0.8333, 0.5, 0.4306], ["Si", 0.0, 0.8333, 0.4306], ["Si", 0.0, 0.3333, 0.4306], ["C", 1.0, 0.5, 0.4171], ["C", 0.1667, 0.8333, 0.4171], ["C", 0.0, 0.0, 0.4171], ["C", 0.1667, 0.3333, 0.4171], ["C", 0.3333, 0.6667, 0.4171], ["C", 0.3333, 0.1667, 0.4171], ["C", 0.5, 0.5, 0.4171], ["C", 0.6667, 0.8333, 0.4171], ["C", 0.5, 1.0, 0.4171], ["C", 0.6667, 0.3333, 0.4171], ["C", 0.8333, 0.6667, 0.4171], ["C", 0.8333, 0.1667, 0.4171], ["Si", 1.0, 0.5, 0.376], ["Si", 0.1667, 0.8333, 0.376], ["Si", 0.0, 0.0, 0.376], ["Si", 0.1667, 0.3333, 0.376], ["Si", 0.3333, 0.6667, 0.376], ["Si", 0.3333, 0.1667, 0.376], ["Si", 0.5, 0.5, 0.376], ["Si", 0.6667, 0.8333, 0.376], ["Si", 0.5, 1.0, 0.376], ["Si", 0.6667, 0.3333, 0.376], ["Si", 0.8333, 0.6667, 0.376], ["Si", 0.8333, 0.1667, 0.376], ["C", 0.1667, 0.6667, 0.3623], ["C", 0.3333, 0.0, 0.3623], ["C", 0.1667, 0.1667, 0.3623], ["C", 0.3333, 0.5, 0.3623], ["C", 0.5, 0.8333, 0.3623], ["C", 0.5, 0.3333, 0.3623], ["C", 0.6667, 0.6667, 0.3623], ["C", 0.8333, 0.0, 0.3623], ["C", 0.6667, 0.1667, 0.3623], ["C", 0.8333, 0.5, 0.3623], ["C", 0.0, 0.8333, 0.3623], ["C", 0.0, 0.3333, 0.3623], ["H", 0.1667, 0.6667, 0.3391], ["H", 0.3333, 0.0, 0.3391], ["H", 0.1667, 0.1667, 0.3391], ["H", 0.3333, 0.5, 0.3391], ["H", 0.5, 0.8333, 0.3391], ["H", 0.5, 0.3333, 0.3391], ["H", 0.6667, 0.6667, 0.3391], ["H", 0.8333, 0.0, 0.3391], ["H", 0.6667, 0.1667, 0.3391], ["H", 0.8333, 0.5, 0.3391], ["H", 0.0, 0.8333, 0.3391], ["H", 0.0, 0.3333, 0.3391], ["Si", 0.9974, 0.5039, 0.9995], ["Si", 0.1667, 0.8356, 0.0003], ["Si", 0.0005, 0.0062, 0.0006], ["Si", 0.1686, 0.3368, 0.0014], ["Si", 0.3333, 0.6667, 0.0007], ["Si", 0.3303, 0.1674, 0.0004], ["Si", 0.4989, 0.5022, 0.0008], ["Si", 0.668, 0.8368, 0.0], ["Si", 0.4969, 0.0034, 0.9998], ["Si", 0.6702, 0.3379, 0.9997], ["Si", 0.8316, 0.6676, 0.0002], ["Si", 0.8317, 0.1666, 0.9991], ["C", 0.1667, 0.6685, 0.0132], ["C", 0.3321, 0.0022, 0.014], ["C", 0.167, 0.1699, 0.0146], ["C", 0.3333, 0.5018, 0.0149], ["C", 0.5001, 0.8368, 0.0127], ["C", 0.4999, 0.3343, 0.0126], ["C", 0.6663, 0.6693, 0.0134], ["C", 0.8331, 0.0016, 0.0138], ["C", 0.6653, 0.1681, 0.0131], ["C", 0.8329, 0.5031, 0.0145], ["C", 0.9994, 0.8363, 0.0127], ["C", 0.9997, 0.336, 0.0124], ["Si", 0.1665, 0.6667, 0.0544], ["Si", 0.3333, 0.0005, 0.0548], ["Si", 0.1668, 0.1672, 0.0551], ["Si", 0.3331, 0.5001, 0.0552], ["Si", 0.5002, 0.8342, 0.0543], ["Si", 0.5, 0.3331, 0.0543], ["Si", 0.6667, 0.6671, 0.0545], ["Si", 0.8332, 0.0001, 0.0546], ["Si", 0.6662, 0.1668, 0.0542], ["Si", 0.8331, 0.5003, 0.0548], ["Si", 0.9997, 0.8337, 0.0543], ["Si", 0.9997, 0.3338, 0.0541], ["C", 0.1667, 0.5, 0.0682], ["C", 0.3333, 0.8333, 0.0682], ["C", 0.1667, 1.0, 0.0682], ["C", 0.3333, 0.3333, 0.0682], ["C", 0.5, 0.6667, 0.0682], ["C", 0.5, 0.1667, 0.0682], ["C", 0.6667, 0.5, 0.0682], ["C", 0.8333, 0.8333, 0.0682], ["C", 0.6667, 1.0, 0.0682], ["C", 0.8333, 0.3333, 0.0682], ["C", 0.0, 0.6667, 0.0682], ["C", 0.0, 0.1667, 0.0682], ["Si", 0.1667, 0.5, 0.1092], ["Si", 0.3333, 0.8333, 0.1092], ["Si", 0.1667, 1.0, 0.1092], ["Si", 0.3333, 0.3333, 0.1092], ["Si", 0.5, 0.6667, 0.1092], ["Si", 0.5, 0.1667, 0.1092], ["Si", 0.6667, 0.5, 0.1092], ["Si", 0.8333, 0.8333, 0.1092], ["Si", 0.6667, 1.0, 0.1092], ["Si", 0.8333, 0.3333, 0.1092], ["Si", 0.0, 0.6667, 0.1092], ["Si", 0.0, 0.1667, 0.1092], ["C", 0.1667, 0.6667, 0.1229], ["C", 0.3333, 0.0, 0.1229], ["C", 0.1667, 0.1667, 0.1229], ["C", 0.3333, 0.5, 0.1229], ["C", 0.5, 0.8333, 0.1229], ["C", 0.5, 0.3333, 0.1229], ["C", 0.6667, 0.6667, 0.1229], ["C", 0.8333, 0.0, 0.1229], ["C", 0.6667, 0.1667, 0.1229], ["C", 0.8333, 0.5, 0.1229], ["C", 0.0, 0.8333, 0.1229], ["C", 0.0, 0.3333, 0.1229], ["Si", 0.1667, 0.6667, 0.1639], ["Si", 0.3333, 0.0, 0.1639], ["Si", 0.1667, 0.1667, 0.1639], ["Si", 0.3333, 0.5, 0.1639], ["Si", 0.5, 0.8333, 0.1639], ["Si", 0.5, 0.3333, 0.1639], ["Si", 0.6667, 0.6667, 0.1639], ["Si", 0.8333, 0.0, 0.1639], ["Si", 0.6667, 0.1667, 0.1639], ["Si", 0.8333, 0.5, 0.1639], ["Si", 0.0, 0.8333, 0.1639], ["Si", 0.0, 0.3333, 0.1639], ["C", 1.0, 0.5, 0.1774], ["C", 0.1667, 0.8333, 0.1774], ["C", 0.0, 0.0, 0.1774], ["C", 0.1667, 0.3333, 0.1774], ["C", 0.3333, 0.6667, 0.1774], ["C", 0.3333, 0.1667, 0.1774], ["C", 0.5, 0.5, 0.1774], ["C", 0.6667, 0.8333, 0.1774], ["C", 0.5, 1.0, 0.1774], ["C", 0.6667, 0.3333, 0.1774], ["C", 0.8333, 0.6667, 0.1774], ["C", 0.8333, 0.1667, 0.1774], ["Si", 1.0, 0.5, 0.2185], ["Si", 0.1667, 0.8333, 0.2185], ["Si", 0.0, 0.0, 0.2185], ["Si", 0.1667, 0.3333, 0.2185], ["Si", 0.3333, 0.6667, 0.2185], ["Si", 0.3333, 0.1667, 0.2185], ["Si", 0.5, 0.5, 0.2185], ["Si", 0.6667, 0.8333, 0.2185], ["Si", 0.5, 1.0, 0.2185], ["Si", 0.6667, 0.3333, 0.2185], ["Si", 0.8333, 0.6667, 0.2185], ["Si", 0.8333, 0.1667, 0.2185], ["C", 0.1667, 0.6667, 0.2321], ["C", 0.3333, 0.0, 0.2321], ["C", 0.1667, 0.1667, 0.2321], ["C", 0.3333, 0.5, 0.2321], ["C", 0.5, 0.8333, 0.2321], ["C", 0.5, 0.3333, 0.2321], ["C", 0.6667, 0.6667, 0.2321], ["C", 0.8333, 0.0, 0.2321], ["C", 0.6667, 0.1667, 0.2321], ["C", 0.8333, 0.5, 0.2321], ["C", 0.0, 0.8333, 0.2321], ["C", 0.0, 0.3333, 0.2321], ["H", 0.1667, 0.6667, 0.2554], ["H", 0.3333, 0.0, 0.2554], ["H", 0.1667, 0.1667, 0.2554], ["H", 0.3333, 0.5, 0.2554], ["H", 0.5, 0.8333, 0.2554], ["H", 0.5, 0.3333, 0.2554], ["H", 0.6667, 0.6667, 0.2554], ["H", 0.8333, 0.0, 0.2554], ["H", 0.6667, 0.1667, 0.2554], ["H", 0.8333, 0.5, 0.2554], ["H", 0.0, 0.8333, 0.2554], ["H", 0.0, 0.3333, 0.2554], ["O", 0.4637, 0.1522, 0.9138], ["O", 0.8395, 0.7544, 0.7874], ["Ta", 0.5926, 0.112, 0.6602], ["O", 0.6675, 0.4592, 0.9144], ["Ta", 0.0521, 0.4205, 0.7081], ["O", 0.8589, 0.5352, 0.8217], ["O", 0.6881, 0.3486, 0.9644], ["O", 0.438, 0.3506, 0.6966], ["O", 0.1328, 0.9796, 0.7353], ["O", 0.1661, 0.0217, 0.9182], ["O", 0.9703, 0.6581, 0.9107], ["Ta", 0.9056, 0.9164, 0.8125], ["O", 0.6049, 0.2856, 0.8648], ["O", 0.8334, 0.8589, 0.9076], ["Ta", 0.5072, 0.3485, 0.889], ["O", 0.896, 0.6365, 0.7371], ["O", 0.821, 0.6402, 0.631], ["O", 0.5882, 0.5355, 0.7415], ["O", 0.4241, 0.1669, 0.7399], ["Ta", 0.3761, 0.5428, 0.841], ["O", 0.0161, 0.0369, 0.9652], ["O", 0.3284, 0.6511, 0.6305], ["Sm", 0.2314, 0.6185, 0.7722], ["O", 0.1119, 0.0038, 0.7982], ["O", 0.7392, 0.9344, 0.8059], ["O", 0.3279, 0.1611, 0.6285], ["Ta", 0.6936, 0.6926, 0.6606], ["O", 0.1924, 0.4314, 0.8672], ["O", 0.9607, 0.2306, 0.6991], ["Ta", 0.0594, 0.3124, 0.8301], ["O", 0.7136, 0.2977, 0.6811], ["Sm", 0.7268, 0.2946, 0.82], ["Ta", 0.0378, 0.3673, 0.8969], ["Sm", 0.9027, 0.0689, 0.6631], ["O", 0.528, 0.6317, 0.6852], ["O", 0.9845, 0.5172, 0.9646], ["Ta", 0.4367, 0.5304, 0.7224], ["O", 0.0424, 0.4487, 0.7467], ["Ta", 0.6704, 0.839, 0.9234], ["O", 0.7372, 0.5531, 0.6806], ["Ta", 0.3572, 0.5228, 0.9389], ["O", 0.8727, 0.8189, 0.8455], ["Ta", 0.5393, 0.8551, 0.8174], ["O", 0.4256, 0.7446, 0.8515], ["O", 0.9755, 0.4971, 0.6297], ["Sm", 0.3215, 0.4699, 0.653], ["O", 0.1977, 0.5097, 0.8162], ["O", 0.5014, 0.0014, 0.627], ["O", 0.3972, 0.0595, 0.6749], ["O", 0.2952, 0.866, 0.9068], ["Ta", 0.2919, 0.1958, 0.7174], ["Sm", 0.6713, 0.4001, 0.7253], ["O", 0.0878, 0.7158, 0.7842], ["O", 0.3387, 0.6515, 0.9654], ["Ta", 0.1545, 0.1709, 0.9385], ["O", 0.401, 0.144, 0.811], ["O", 0.6568, 0.011, 0.679], ["O", 0.8275, 0.6588, 0.9645], ["O", 0.1797, 0.847, 0.9648], ["O", 0.673, 0.8407, 0.9642], ["O", 0.8024, 0.1592, 0.6312], ["Ta", 0.8253, 0.4717, 0.6562], ["O", 0.8225, 0.1563, 0.9645], ["O", 0.3334, 0.3399, 0.9195], ["O", 0.029, 0.115, 0.8356], ["O", 0.4109, 0.8561, 0.7905], ["O", 0.5865, 0.0328, 0.8354], ["Ta", 0.0658, 0.7915, 0.7199], ["O", 0.5057, 0.6578, 0.9142], ["O", 0.1892, 0.3384, 0.9652], ["O", 0.5273, 0.5195, 0.6302], ["O", 0.634, 0.9751, 0.9075], ["Sm", 0.0145, 0.8436, 0.8841], ["O", 0.7467, 0.404, 0.773], ["O", 0.4943, 0.6458, 0.8095], ["O", 0.3092, 0.1527, 0.9644], ["Sm", 0.2878, 0.9746, 0.7725], ["O", 0.6904, 0.824, 0.6307], ["Sm", 0.6837, 0.1781, 0.9329], ["O", 0.1855, 0.8556, 0.6284], ["O", 0.1327, 0.3009, 0.6297], ["O", 0.4147, 0.6576, 0.7444], ["O", 0.188, 0.5072, 0.9195], ["O", 0.195, 0.9473, 0.8504], ["Ta", 0.8847, 0.6044, 0.784], ["O", 0.3319, 0.1975, 0.8685], ["O", 0.2715, 0.3337, 0.7386], ["O", 0.0279, 0.1993, 0.9121], ["Ta", 0.8501, 0.5333, 0.9379], ["O", 0.97, 0.5174, 0.6878], ["O", 0.2749, 0.3318, 0.8241], ["Ta", 0.3148, 0.9813, 0.9373], ["O", 0.2199, 0.7807, 0.7339], ["O", 0.4911, 0.4912, 0.8653], ["Sm", 0.4214, 0.0189, 0.8687], ["O", 0.245, 0.4941, 0.6973], ["O", 0.9211, 0.2761, 0.8034], ["Ta", 0.2126, 0.0035, 0.655], ["O", 0.481, 0.0094, 0.9634], ["O", 0.0297, 0.9956, 0.6313], ["O", 0.8258, 0.8438, 0.6814], ["O", 0.8814, 0.3762, 0.9147], ["O", 0.9268, 0.3095, 0.8596], ["O", 0.1662, 0.1191, 0.6827], ["Ta", 0.2438, 0.1337, 0.8305], ["O", 0.0925, 0.8334, 0.6808], ["O", 0.4878, 0.5068, 0.9656], ["O", 0.672, 0.3258, 0.6298]]}, "definitions": "The barrier for holes is the channel's valence edge less the insulator's, and that for electrons is the insulator's conduction edge less the channel's. By our own rule, the glass's valence edge passes over one filled level for every 20 anions, which in oxides usually puts it 0.2 to 0.7 eV under the highest, and with nitrogen can put it further. Its conduction edge passes over up to as many empty levels that are spread over fewer than ten atoms.", "run_times": ["r²SCAN and HSE06 on the channel's crystal in our DFT code (8 atoms): 8 s on 16 vCPUs (Intel Xeon).", "melt, quench and vibrations of the glass with PET-MAD, 6 runs (96 atoms): 1,750 to 2,171 s each on 4 vCPUs (AMD EPYC).", "r²SCAN relaxation of the glass in our DFT code, 6 runs (96 atoms): 201 to 700 s each on 16 vCPUs (AMD EPYC, Intel Xeon).", "levels of the glass in our DFT code, once with HSE06 and twice with dielectric-dependent PBE0, 6 runs (96 atoms): 224 to 387 s each on 16 vCPUs (AMD EPYC).", "melt and quench of the insulator on the channel with PET-MAD, 10 runs (276 atoms): 1,182 to 1,831 s each on 16 vCPUs (AMD EPYC).", "r²SCAN relaxation of the stack in our DFT code, 10 runs (372 atoms): 240 to 470 s each on 16 vCPUs (AMD EPYC, Intel Xeon)."]}